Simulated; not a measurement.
{"property": "capture of carriers at a defect's level", "host": "monoclinic HfO₂", "formula": "HfO2", "space_group": "P2_1/c", "defect": "C on a site of O next to Lu on a site of Hf", "symbol": "C_O–Lu_Hf", "level": "(+1/0)", "lies_on": "site 2 of O's 2 kinds (3 Hf at a mean 2.08 Å in the crystal)", "method": "Every value is calculated by DFT, and not measured, in our plane-wave PAW DFT code. Each is under its method's name: the screened hybrid HSE06; DD-r²SCAN, which is r²SCAN with a share of 1/ε∞ = 0.22 of unscreened exact exchange; the middle-range hybrid HISS; or plain r²SCAN, whose gap is too narrow. The cell has 144 sites, on r²SCAN's lattice, with one mean-value k-point and smooth cutoffs centred on 510 eV (HSE06 and HISS) and 540 eV (DD-r²SCAN and r²SCAN). Each charge's start came from a search of many sites, shapes and spins in r²SCAN and HSE06, on an earlier build. HSE06 relaxed those starts. To find two states that a downhill path joins, one charge's structure is then given the other charge and relaxed. Each method relaxed both states at those spins, and followed each along the line through the minima, with closed shells kept unpolarised. Lower electronic states were searched for at both minima's structures, and not at the other points. The points take a looser SCF tolerance than the default, which moved a test's energy by under 0.2 meV. Where the carrier leaves its orbital on the defect, the difference of the two curves is extended as a straight line. Levels have Kumagai and Oba's correction (Phys. Rev. B 89, 195205), and count from that method's own band edges. The ions beyond the cell are added, as a second vibration that a point charge displaces, to the relaxation energies, Huang–Rhys factors, light, barriers and cross-sections. Cross-sections follow Alkauskas, Yan and Van de Walle (Phys. Rev. B 90, 075202), on each method's anharmonic curves. All take HSE06's electron–phonon coupling with the bands within 26 meV of the edge, uncorrected for the cell's charge, and a point charge's Sommerfeld factor at HSE06's harmonic mean mass. That analysis is by our own code. There is no spin–orbit coupling, dispersion term, vibrational entropy or narrowing of the gap by vibrations.", "lab_check": {"result": "This kind missed most of the marks that were set before it was compared with measurements. Only its levels passed. The figures are HSE06's, mostly for Si, Ge and GaN, and no gate oxide or silicon nitride was checked.", "levels": "Passed in HSE06 and DD-r²SCAN, and missed in the other two. 55 of 57 were found, and missed by 0.13 eV on average (10% of the gap), and by up to 0.67. DD-r²SCAN's missed by 0.13, HISS's by 0.18 and r²SCAN's by 0.28. Differences within a host missed by 0.14 eV, which is 90% of their mean size, though those over 0.2 eV had the right sign in 93% of pairs. The only three in oxides (Ga₂O₃ and ZnO) were all about 0.4 eV too shallow (34 to 71% of their depth). HSE06's gaps of GaN and AlN are 8% too narrow, and the other hybrids' 5 to 16% too wide. Oxides' gaps may be further off.", "relaxation_energies": "Missed. 20 were too large by 0.17 eV on average (53% of the measured mean), as an offset and not a factor, and the other hybrids' were larger still. In GaN about 0.07 eV of that comes from how the measured ones are defined. Changes within a host were good to 28%, and those over 0.1 eV had the right sign in 96% of pairs. Ten phonon energies were 37% too low, largely as they leave out the ions beyond the cell.", "light": "Missed. All 16 energies were too low, by 0.45 eV on average (17%; DD-r²SCAN's missed by 12% and HISS's by 11%) and by up to 1.3 in ZnO, though changes over 0.2 eV within a host all had the right sign. Ten widths in GaN were within 11% on average, but their order was unreliable.", "cross_sections": "Missed badly. 30 of 44 got a value. The 16 that release under three times their relaxation energy were off by a median factor of 10, and by up to 10⁵. The other 14 were off by a median factor of about 6,000, and by up to 10¹⁰ or more, nearly all too low, as were all 7 at attractive centres.", "barriers": "Missed. The cross-sections' own had a value for only 11, which missed by 0.02 eV on average, or as much as their size. Of the 16 classical barriers on the curves, 8 were under 0.1 eV, and the rest were 0.12 to 2.3 eV. So a high barrier or a small cross-section here doesn't show that the real capture is slow."}, "known_error": "A random sample, of 69 levels of 25 defects, was repeated in HSE06 in a cell about twice as large, at one k-point. In gaps over 2 eV the levels moved by 0.3% of the gap on average, the relaxation energies by 1.5% of their mean and the barriers by 5% of theirs. In narrower gaps those were 1.3%, 7% and 27%, the last mostly in a few cases. Cross-sections typically moved under twofold, but at worst by over 10⁵ (in Ge). By the later, fuller set of those repeats, about one in nine distances between the minima, and one in seven Huang–Rhys factors, moved by 10% or more. Searching 26 crossings in all coordinates changed their barriers by about 20% of their mean, and lowered 5 by over 0.1 eV. In a small cell, VASP's HSE06 repeated 172 sums of the two relaxation energies to 0.3% of their mean in the wider gaps, and to 0.5% in the narrower. In one more it ended in another electronic state, and was 55% higher. A barrier that rests on an extended curve is rough. Searching 61 defects again, with three times the random moves, found a lower state at 7 of their 183 stable charges (4%).", "definitions": "Q is the mass-weighted distance along the straight line from the higher charge's minimum (x = 0) to the lower's (x = 1). A charge's relaxation energy is its energy at the other's structure above its own minimum. Its phonon energy is from the cell's curvature along Q about that minimum, and its Huang–Rhys factor counts the phonons in its relaxation. A barrier on the curves is the least classical energy at which the two states meet, with the carrier at its band's edge. Tunnelling or a crossing off the line can make a real activation energy far lower, and a repulsive centre's field adds to it. Marcus's is (released − λ)²/4λ, for the mean relaxation energy λ, where the two are within twofold. A capture is inverted if it releases more than the final charge's relaxation energy. Light's energies are vertical ones, between the level and that band's edge. They're given where they lie in the gap and both charges keep the carrier on the defect, and don't show that it glows. A width is at half height, for a Gaussian. It takes one vibration along the line for all those in the cell, and so is narrower than they would give wherever soft and stiff ones both take part. A cross-section is for direct capture by many phonons alone, into one final structure, and is the coefficient over √(3kT/m), with the density-of-states mass. It leaves out capture through excited or hydrogen-like states, other vibrations, Auger capture and light, so a real one can be far larger. The carrier is taken to be in its band, though many oxides trap holes by themselves. A host's atom between the sites, with an empty site beside it, has sometimes just swung aside by about 1 Å, with its bonds whole. A small v is a vacancy.", "notes_with_values_in_HSE06_unless_they_name_another_method": ["In this host HSE06 traps a hole with no defect, about 0.11 eV from its band's edge. So a defect binds one only by as much as its level is deeper than that.", "Some of these results are doubtful; see the notes after them."], "band_gap_eV": {"HSE06": 5.72, "DD-r²SCAN": 6.58, "HISS": 6.58, "r²SCAN": 4.59}, "level_above_valence_band_eV": {"HSE06": 2.94, "DD-r²SCAN": 3.27, "HISS": 3.48, "r²SCAN": 2.1}, "distance_between_the_minima_u½Å": {"HSE06": 2.63, "DD-r²SCAN": 2.62, "HISS": 2.61, "r²SCAN": 2.6}, "longest_move_of_an_atom_Å": {"HSE06": 0.17, "DD-r²SCAN": 0.17, "HISS": 0.16, "r²SCAN": 0.18}, "part_of_each_relaxation_energy_from_ions_beyond_the_cell_eV": 0.28, "states": [{"charge": 1, "net_spin_μB": 0, "structure_in_HSE06": "One C lies 0.88 Å from a 3-fold site of O, with 1 O at 1.33 Å and 2 Hf at 2.19 to 2.27 Å. One Lu lies on a 7-fold site of Hf, with 6 O at 2.13 to 2.31 Å. Those two atoms are 3.04 Å apart.", "relaxation_energy_eV": {"HSE06": 1.24, "DD-r²SCAN": 1.29, "HISS": 1.33, "r²SCAN": 1.16}, "phonon_energy_meV": {"HSE06": 35, "DD-r²SCAN": 36, "HISS": 37, "r²SCAN": 34}, "Huang_Rhys_factor": {"HSE06": 31.0, "DD-r²SCAN": 31.0, "HISS": 32.0, "r²SCAN": 29.0}}, {"charge": 0, "net_spin_μB": 1, "structure_in_HSE06": "One C lies 0.81 Å from a 3-fold site of O, with 1 O at 1.46 Å and 2 Hf at 2.14 to 2.22 Å. One Lu lies on a 7-fold site of Hf, with 6 O at 2.14 to 2.33 Å. Those two atoms are 2.87 Å apart.", "relaxation_energy_eV": {"HSE06": 1.23, "DD-r²SCAN": 1.27, "HISS": 1.31, "r²SCAN": 1.17}, "phonon_energy_meV": {"HSE06": 33, "DD-r²SCAN": 34, "HISS": 35, "r²SCAN": 32}, "Huang_Rhys_factor": {"HSE06": 32.0, "DD-r²SCAN": 33.0, "HISS": 33.0, "r²SCAN": 31.0}}], "electron_capture": {"reaction": "C_O–Lu_Hf(+1) + e⁻ → C_O–Lu_Hf(0)", "centre": "attractive", "energy_released_eV": {"HSE06": 2.78, "DD-r²SCAN": 3.31, "HISS": 3.09, "r²SCAN": 2.49}, "Marcus's_barrier_eV": {"HSE06": 0.48, "DD-r²SCAN": 0.8, "HISS": 0.59, "r²SCAN": 0.38}, "emitted_light_eV": {"HSE06": 1.55, "DD-r²SCAN": 2.04, "HISS": 1.78, "r²SCAN": 1.32}, "its_width_at_0_K_eV": {"HSE06": 0.55, "DD-r²SCAN": 0.56, "HISS": 0.57, "r²SCAN": 0.54}, "absorbed_light_that_frees_the_carrier_eV": {"HSE06": 4.02, "DD-r²SCAN": 4.6, "HISS": 4.42, "r²SCAN": 3.65}, "doubts_on_the_cross_section": "An attractive centre often captures much faster through its hydrogen-like states.", "direct_multiphonon_cross_section_at_300_K_cm²": {"HSE06": 5.7e-20, "DD-r²SCAN": 4e-23, "HISS": 3.8e-21, "r²SCAN": 8.7e-19}, "its_range_among_the_hybrids_in_decades": 3.2, "in_HSE06": {"coupling_eV_per_u½Å": 0.0077, "coupling_taken_at": "C_O–Lu_Hf(0)", "Sommerfeld_factor_at_300_K": 10.0, "coefficient_at_300_K_cm³_per_s": 5.3e-13, "cross_section_cm²": {"150 K": 1.3e-20, "450 K": 3.2e-19}, "its_activation_energy_near_300_K_eV": 0.09}}, "hole_capture": {"reaction": "C_O–Lu_Hf(0) + h⁺ → C_O–Lu_Hf(+1)", "centre": "neutral", "energy_released_eV": {"HSE06": 2.94, "DD-r²SCAN": 3.27, "HISS": 3.48, "r²SCAN": 2.1}, "Marcus's_barrier_eV": {"HSE06": 0.59, "DD-r²SCAN": 0.77, "HISS": 0.89, "r²SCAN": 0.19}, "emitted_light_eV": {"HSE06": 1.7, "DD-r²SCAN": 1.98, "HISS": 2.15, "r²SCAN": 0.94}, "its_width_at_0_K_eV": {"HSE06": 0.55, "DD-r²SCAN": 0.56, "HISS": 0.57, "r²SCAN": 0.52}, "absorbed_light_that_frees_the_carrier_eV": {"HSE06": 4.17, "DD-r²SCAN": 4.54, "HISS": 4.79, "r²SCAN": 3.26}, "direct_multiphonon_cross_section_at_300_K_cm²": {"HSE06": 5.9e-21, "DD-r²SCAN": 1.1e-22, "HISS": 1.3e-23, "r²SCAN": 5.6e-17}, "its_range_among_the_hybrids_in_decades": 2.7, "in_HSE06": {"coupling_eV_per_u½Å": 0.019, "coupling_taken_at": "C_O–Lu_Hf(+1)", "Sommerfeld_factor_at_300_K": 1.0, "coefficient_at_300_K_cm³_per_s": 3.9e-14, "cross_section_cm²": {"150 K": 5.5e-22, "450 K": 6.4e-20}, "its_activation_energy_near_300_K_eV": 0.13}}, "agreement_between_methods": {"the_level_lies": {"in the gap's upper half": "HSE06 and HISS", "in the gap's lower half": "DD-r²SCAN and r²SCAN"}, "the_lower_barrier_on_the_curves_is": {"the electron's": "HSE06 and HISS", "the hole's": "DD-r²SCAN and r²SCAN"}, "the_electron's_capture_is": {"inverted": "HSE06, DD-r²SCAN, HISS and r²SCAN"}, "the_hole's_capture_is": {"inverted": "HSE06, DD-r²SCAN, HISS and r²SCAN"}, "range_of_λ_among_the_hybrids_as_percent_of_its_mean": 7}, "atoms_in_HSE06": {"orbital_that_takes_the_carrier": "By Löwdin's projections at x = 0.5 and one k-point, which can make like atoms differ, it has 60% on C1 (mostly p), 8% on O1 (mostly p) and 5% on Hf1 (mostly d), and 1% on the half of the atoms that is furthest from the defect.", "bonds_and_near_distances_that_change_most_Å_from_+1_to_0": ["C1–Lu1 3.036 → 2.870", "O1–C1 1.325 → 1.460", "Hf4–C1 3.181 → 3.061", "Hf3–C1 3.026 → 3.140", "Hf1–O1 2.331 → 2.226", "Hf4–O1 2.296 → 2.214"], "columns": "atom | place at x = 0, in Å from the defect's middle | move to x = 1, in Å | moments at x = 0 and 1, in μB | Bader charges likewise", "nearest_atoms": ["Lu1 | -0.42 0.40 -1.40 | 0.00 -0.02 0.05 | 0.00 0.02 | 2.24 2.23", "C1 | 0.42 -0.40 1.40 | -0.12 0.11 -0.07 | 0.00 0.57 | 0.01 -0.58", "O1 | 0.20 -0.72 2.67 | -0.05 -0.09 0.02 | 0.00 0.09 | -1.32 -1.27", "O2 | 0.77 -1.25 -2.04 | 0.00 0.00 -0.01 | 0.00 0.00 | -1.37 -1.37", "O3 | 1.41 1.42 -0.95 | 0.00 -0.01 -0.01 | 0.00 0.00 | -1.38 -1.37", "O4 | -1.11 1.86 -2.83 | 0.01 -0.01 0.01 | 0.00 0.00 | -1.41 -1.41", "Hf1 | -1.06 -2.00 1.19 | 0.04 0.04 0.00 | 0.00 0.07 | 2.62 2.60", "O5 | -1.98 -0.85 -0.33 | -0.04 -0.01 -0.01 | 0.00 0.01 | -1.42 -1.42", "O6 | -1.53 1.92 -0.13 | -0.01 0.03 0.00 | 0.00 0.01 | -1.41 -1.41", "Hf2 | 2.25 0.85 0.86 | -0.08 -0.02 0.02 | 0.00 0.05 | 2.68 2.67", "O7 | -1.58 -0.74 -3.04 | 0.00 0.00 0.00 | 0.00 0.00 | -1.41 -1.41", "O8 | 0.85 -2.82 1.48 | -0.02 -0.13 0.04 | 0.00 0.03 | -1.35 -1.37", "O9 | 2.83 -0.70 2.23 | -0.01 -0.01 0.00 | 0.00 0.01 | -1.39 -1.39", "O10 | 0.88 2.24 1.55 | 0.07 0.15 -0.04 | 0.00 0.03 | -1.34 -1.35", "Hf3 | 1.73 -2.27 3.39 | -0.05 0.01 -0.04 | 0.00 0.02 | 2.75 2.76", "Hf4 | -1.35 0.43 3.90 | 0.05 -0.04 -0.06 | 0.00 0.02 | 2.77 2.78"]}, "curves_in_HSE06": {"columns": "x | Q in u½Å | the cell's energy in eV above its own minimum, of C_O–Lu_Hf(+1) | of C_O–Lu_Hf(0). Brackets mark a point that the curve leaves out, as one charge's electrons are changing their state there or before it, and a dash one that wasn't obtained.", "points": ["-1.57 | -4.14 | 2.586 | –", "-1.15 | -3.03 | 1.396 | (4.145)", "-0.76 | -1.99 | 0.603 | 2.895", "-0.37 | -0.98 | 0.145 | 1.785", "0.00 | 0.00 | 0.000 | 0.944", "0.25 | 0.66 | 0.063 | 0.528", "0.50 | 1.32 | 0.249 | 0.232", "0.75 | 1.97 | 0.550 | 0.057", "1.00 | 2.63 | 0.958 | 0.000", "1.39 | 3.65 | 1.783 | 0.135", "1.82 | 4.80 | 2.936 | 0.590", "2.28 | 6.00 | 4.331 | 1.388", "2.77 | 7.29 | (5.931) | 2.586"]}, "host_crystal": {"primitive_cell_Å": ["5.1136 0.0000 -0.0068", "0.0000 5.1816 0.0000", "-0.8647 0.0000 5.2237"], "supercell_matrix": [[-1, 2, -1], [1, 2, 1], [2, -1, -1]], "nearest_image_Å": 12.4, "means_over_directions_in_r²SCAN": {"optical_permittivity": 4.55, "static_permittivity": 17.6, "mean_longitudinal_optical_phonon_meV": 83}, "masses_of_one_band_and_valley_in_HSE06": {"electron": {"density_of_states": 1.6, "harmonic_mean": 1.3}, "hole": {"density_of_states": 3.1, "harmonic_mean": 2.7}}}, "notes_on_the_results": {"notes_with_values_in_HSE06_unless_they_name_another_method": ["This C_O–Lu_Hf(+1) lies 0.07 eV above the lowest that was found at that charge, and so is metastable. The level between the two charges' lowest states is at 3.01 eV from the valence band's edge.", "C_O–Lu_Hf(+1) is never the lowest charge (a negative U), by at least 0.14 eV: +2 and 0 are equal at 3.15 eV from the valence band's edge.", "At its own structure C_O–Lu_Hf(+1) has a lower electronic state than the one whose values are given: by 0.07 eV in DD-r²SCAN (net spin 0 μB), 0.03 eV in HISS (net spin 0 μB) and 0.05 eV in r²SCAN (net spin 0 μB).", "At the other charge's structure C_O–Lu_Hf(+1) has a lower electronic state than the one whose values are given: by 0.09 eV in HSE06 (net spin 0 μB), 0.21 eV in DD-r²SCAN (net spin 0 μB), 0.13 eV in HISS (net spin 0 μB) and 0.15 eV in r²SCAN (net spin 0 μB)."]}, "run_times": ["HSE06 relaxation and search for lower electronic states in our DFT code, 4 runs (144 atoms): 30 to 63 s each on one H100.", "HSE06 in our DFT code: both charges' relaxations, the points of both curves, and the searches for lower electronic states (144 atoms): 322 s on one H100.", "HSE06 relaxation of the perfect supercell, and band edges in the primitive cell, in our DFT code (144 atoms): 19 s on one H200.", "HSE06 electron–phonon couplings with the band edges in our DFT code (144 atoms): 173 s on one H100.", "DD-r²SCAN in our DFT code: both charges' relaxations, the points of both curves, and the searches for lower electronic states (144 atoms): 573 s on one H100.", "DD-r²SCAN relaxation of the perfect supercell, and band edges in the primitive cell, in our DFT code (144 atoms): 17 s on one H200.", "HISS in our DFT code: both charges' relaxations, the points of both curves, and the searches for lower electronic states (144 atoms): 561 s on one H100.", "HISS relaxation of the perfect supercell, and band edges in the primitive cell, in our DFT code (144 atoms): 49 s on one H200.", "r²SCAN in our DFT code: both charges' relaxations, the points of both curves, and the searches for lower electronic states (144 atoms): 2,733 s on 32 vCPUs (AMD EPYC 9755).", "r²SCAN relaxation of the perfect supercell, and band edges in the primitive cell, in our DFT code (144 atoms): 20 s on 32 vCPUs (AMD EPYC)."]}